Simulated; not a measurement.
{"formula": "LaCuAl4Ge2", "space_group": "R-3m", "property": "optical response and colour of a metal", "method": {"name": "r²SCAN", "program": "dft", "known_error": "In our tests on 21 metals, its reflectance near 633 nm missed the measured one by 4 percentage points in the median, but by 19 to 28 in copper, TiN and AuAl₂, and in an earlier test by 38 in VN."}, "notes": ["The spectrum is that of independent particles, without local fields or spin–orbit coupling. The free electrons' damping isn't calculated, but taken as 0.1 eV. The transitions between bands are smeared by 0.1 eV, and their lifetimes, which would smooth peaks and dips, are left out.", "A reflectance is a flat surface's at normal incidence, and the colour is that of its mirror reflection in daylight. They and ε are means over polarisations. The film is free-standing and has that mean ε, and the sunlight is AM1.5G. The sphere is far smaller than the wavelength, and a value for a range is a mean over photon energy. The dip is the lowest clear local minimum from 390 to 750 nm, and its place is only rough.", "r²SCAN misplaces the f levels of La, so the transitions from or to them are unreliable.", "The lowest plasmon is taken as the first energy at which ε₁ rises through zero with an ε₂ under 2, or under 5 if that zero is sharp. The strongest peak of energy loss can lie far higher. Over 8 eV ε₁ often grazes zero, so the plasmon can be many eV wide, and another zero could have counted. Its energy hasn't been tested against measurement."], "structure": {"cell": {"a": 4.164, "c": 31.651}, "sites": [["La", "3a", 0, 0, 0], ["Cu", "3b", 0, 0, 0.5], ["Al", "6c", 0, 0, 0.1888], ["Al", "6c", 0, 0, 0.4226], ["Ge", "6c", 0, 0, 0.2724]], "relaxed_in": "r²SCAN", "starting_structure": "a guess, made by putting other elements into another crystal's structure, and relaxing or resizing it with learned potentials"}, "values": {"unscreened_plasma_energy_of_free_electrons_eV": 3.32, "least_unscreened_plasma_energy_over_polarisations_eV": 2.06, "polarisation_of_plasmon_and_onset": "across c", "lowest_plasmon_eV": 14.89, "interband_onset_eV": null, "reflectance_percent": {"450 nm": 50, "550 nm": 52, "633 nm": 50, "650 nm": 49}, "permittivity_at_633_nm": {"ε1": 14, "ε2": 21}, "dip_in_reflectance": {"wavelength_nm": 410, "reflectance_percent": 47}, "interband_ε2": {"0.5 eV": 21, "0.75 eV": 16, "1 eV": 13, "1.25 eV": 17, "1.5 eV": 21, "2 eV": 22, "3 eV": 17, "5 eV": 8.1}, "colour_CIELAB": {"L*": 77, "a*": -1, "b*": 1, "C*": 2}, "sunlight_absorbed_by_an_opaque_piece_percent": 50, "daylight_through_a_10_nm_film_percent": 19, "width_of_hyperbolic_range_eV": 0.2, "absorption_of_a_small_sphere_in_water_um2_per_um3": {"400 to 700 nm": 9.9, "700 to 1350 nm": 4.1}, "mean_interband_ε2_from_800_to_2500_nm": 17}, "ground_state": {"method": "r²SCAN", "program": "dft", "energy_above_hull_meV_per_atom": 0, "magnetic_order": "none"}, "notes_on_the_results": {"notes": ["The free electrons' plasma energy is 3.32 eV (3.8 across c and 2.1 along c). The plasmon is given for light polarised across c, where the crystal conducts best. That polarisation's ε₁ first rises through zero at 0.83 eV, but with an ε₂ of 12 that is too damped to count as a plasmon. The lowest zero that is sharp, or has little loss, is the plasmon at 14.89 eV.", "Up to 8 eV, the mean ε₂ of the transitions between bands has local peaks of 21 at 0.5 eV, 23 at 2.2 eV and 28 at 3.6 eV. For light polarised across c, the ε₂ of the transitions between bands is already over 1 at 0.3 eV, the lowest energy that is looked at, so no onset is given. A clear window, in which it stays under 1 just above the plasmon, is looked for only where the plasmon lies under 5 eV.", "At 633 nm, depending on the polarisation, it reflects 49% across c and 52% along c, a contrast of 3 points.", "Between 0.5 and 5 eV, a small sphere of it in water absorbs with its most prominent peak at 0.83 eV, where its cross-section for each volume is 5.3 μm² per μm³ and ε is −0.15 + 12i for the polarisation that absorbs most. By 5 eV that cross-section has risen further, to 52. The sphere's plasmon needs ε₁ near −3.5 and a small ε₂.", "From 0.36 eV to 0.56 eV the crystal is hyperbolic: ε₁ is negative for one polarisation and positive for another, and in both larger in size than ε₂. The loss matters least at 0.38 eV, where ε is −62 + 52i across c and 18 + 15i along c. Its lower end is set by the positive ε₁, and just beyond it ε is 13 + 15i along c. Its upper end is set by the negative ε₁, and just beyond it ε is −26 + 26i across c."]}, "run_times": {"this_property": ["r²SCAN single point with independent-particle optics (8 atoms, 432 k-points, 58 empty bands): 9.9 min on 4 vCPUs (AMD EPYC)."]}}